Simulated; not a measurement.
{"formula": "Rb3CaCu2F9", "space_group": "C2", "property": "magnetic ground state among collinear orders", "method": {"name": "r²SCAN+U (U = 3 eV on Cu)", "program": "dft", "known_error": "It can choose the wrong order, or give one to a crystal that really has none, and on three antiferromagnets of divalent Cu in our tests, r²SCAN with a U made the strongest coupling 1.3 to 1.9 times the measured one. Its competing phases and elements may have used any of our builds. Put on one zero, their energies agreed within 0.13 meV per atom in nine of ten, but about one magnetic run in fifty ended in another state."}, "notes": ["The moments are spins alone, and a site's is that within a sphere whose radius is about 0.4 of its atom's shortest bond.", "A label such as F5 counts that element's sites, in the structure's order.", "In our tests on five chlorides and bromides, the gap in r²SCAN with a U was up to 1.5 eV too narrow. We have tested no fluoride, whose gap may be several eV too narrow.", "With a U, an order of the d orbitals can distort a crystal far more than it really does."], "caution": "Some of these results are doubtful; see the notes after them.", "values": {"magnetic_order": "antiferromagnetic", "kind_of_order_is_decided_in_this_method": true, "net_moment_μB_per_formula_unit": 0.0, "site_moments_μB": {"Cu": [0.8, -0.8], "F5": [0.05, -0.05], "F4": [0.04, -0.04], "F3": [0.04, -0.04]}, "list_of_orders": [{"order": "the ground state's order (spins opposed in all of the Cu–Cu pairs at 4.04 Å, none at 4.28 Å and 1/5 at 6.03 Å)", "energy_meV_per_magnetic_atom": -9.7}, {"order": "spins opposed in all of the Cu–Cu pairs at 4.04 Å, none at 4.28 Å and 2/5 at 6.03 Å", "energy_meV_per_magnetic_atom": -9.6}, {"order": "spins opposed in all of the Cu–Cu pairs at 4.04 Å, half at 4.28 Å and 4/5 at 6.03 Å", "energy_meV_per_magnetic_atom": -8.5}, {"order": "spins opposed in all of the Cu–Cu pairs at 4.04 Å, all at 4.28 Å and 3/5 at 6.03 Å", "energy_meV_per_magnetic_atom": -7.4}, {"order": "parallel spins", "energy_meV_per_magnetic_atom": 0}]}, "structure": {"cell": {"a": 10.213, "b": 6.044, "c": 7.341, "beta": 91.92}, "sites": [["Rb", "2a", 0, 0, 0], ["Rb", "4c", 0.1682, 0.5146, 0.6754], ["Ca", "2b", 0, 0.0228, 0.5], ["Cu", "4c", 0.1616, 0.5087, 0.1629], ["F", "2a", 0, 0.4919, 0], ["F", "4c", 0.0804, 0.7668, 0.3278], ["F", "4c", 0.0874, 0.2852, 0.3166], ["F", "4c", 0.1803, 0.0123, 0.6782], ["F", "4c", 0.2387, 0.7194, 0.0084]], "relaxed_in": "r²SCAN+U (U = 3 eV on Cu)", "starting_structure": "a calculated one from the Alexandria database"}, "ground_state": {"method": "r²SCAN+U", "program": "dft", "energy_above_hull_meV_per_atom": 15}, "notes_on_the_results": {"notes": ["By their coarse meshes of k-points, the list's energies can be several meV off.", "The crystal's relaxation began in space group P-3m1 with 15 atoms in the primitive cell, and didn't keep that symmetry.", "Spins are opposed in all of the Cu–Cu pairs at 4.01 Å and in none at 4.29 Å. The spins form (100) layers 1.8 to 3.3 Å apart, two up and two down. The pairs that F bridges at over 140° are Cu–F–Cu at 4.01 Å (174°), all opposed; and Cu–F–Cu at 4.29 Å (175°), all parallel.", "This is the lowest state found from ten collinear starts. The list's distances and energies, per Cu, are from rougher runs with fewer k-points, on the structure relaxed from parallel spins. With the two compared states relaxed and with the full k-points, this state lies 10.2 meV per Cu below parallel spins. The list leaves out further states, from −7.4 up.", "The electrons with a U may settle in several states, and this is the lowest that a search found in this cell. The orbitals with a U have less symmetry than the starting structure, and the atoms were free to follow. A run that starts from free atoms' orbitals, with high parallel spins, ends instead in another insulating state. That lies 42 meV per atom above the lowest state that a search of the orbitals finds, with both on a starting guess that a learned potential had relaxed and DFT hadn't."]}}